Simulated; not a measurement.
{"formula": "La6GeAs2Se3", "space_group": "C2/m", "property": "electric field gradients and quadrupole couplings", "method": {"name": "r²SCAN+rVV10", "program": "dft", "known_error": "In our tests on 74 crystals, 83 quadrupole couplings of various elements lay typically 10% from the measured ones, and within 25% four times in five, though small ones can be far off."}, "notes": ["The gradients are for atoms at rest. Vzz is the tensor's principal value of largest size. A coupling is the size of eQVzz/h, for the isotope's tabulated quadrupole moment Q (Stone, IAEA, INDC(NDS)-0833, 2021). A site's number counts its element's sites in the structure's order."], "caution": "Some of these results are doubtful; see the notes after them.", "values": {"sites": {"La1": {"Vzz_1e21_V_per_m2": -2.71, "asymmetry": 0.11, "isotope": "139La", "quadrupole_coupling_size_MHz": 13.5, "highest_NQR_line_MHz": 2.89}, "La2": {"Vzz_1e21_V_per_m2": 0.35, "asymmetry": 0.23, "isotope": "139La", "quadrupole_coupling_size_MHz": 1.74, "highest_NQR_line_MHz": 0.37}, "La3": {"Vzz_1e21_V_per_m2": 2.71, "asymmetry": 0.33, "isotope": "139La", "quadrupole_coupling_size_MHz": 13.5, "highest_NQR_line_MHz": 2.86}, "Ge": {"Vzz_1e21_V_per_m2": 0.81, "asymmetry": 0.71, "isotope": "73Ge", "quadrupole_coupling_size_MHz": 3.83, "highest_NQR_line_MHz": 0.612}, "As": {"Vzz_1e21_V_per_m2": 1.33, "asymmetry": 0.34, "Vzz_axis": "at 56° to its shortest bond (to La)", "isotope": "75As", "quadrupole_coupling_size_MHz": 9.99, "highest_NQR_line_MHz": 5.09}, "Se1": {"Vzz_1e21_V_per_m2": -1.59, "asymmetry": 0.26}, "Se2": {"Vzz_1e21_V_per_m2": -1.53, "asymmetry": 0.17}}}, "structure": {"cell": {"a": 18.962, "b": 4.347, "c": 8.706, "beta": 103.35}, "sites": [["La", "4i", 0.1637, 0, 0.087], ["La", "4i", 0.1684, 0, 0.5783], ["La", "4i", 0.4984, 0, 0.7565], ["Ge", "2a", 0, 0, 0], ["As", "4i", 0.3325, 0, 0.6652], ["Se", "2c", 0, 0, 0.5], ["Se", "4i", 0.3326, 0, 0.1675]], "relaxed_in": "r²SCAN+rVV10", "starting_structure": "a calculated one from the Alexandria database"}, "ground_state": {"method": "r²SCAN+rVV10", "program": "dft", "energy_above_hull_meV_per_atom": 6, "magnetic_order": "none"}, "notes_on_the_results": {"notes": ["By Löwdin's projections, As's p orbital along the axis of Vzz holds 1.32 electrons, and the two across it 1.32 each on average. These counts move charge from anions to cations, so they compare only between sites with like neighbours, and to about 0.03 electron. In our tests an imbalance of under 0.2 electron followed the gradient poorly.", "At La1, La2, La3, Ge, Se1 and Se2, a coarser mesh of k-points may change the gradient by up to a quarter, or by 0.04 × 10²¹ V/m² where it is small."]}, "run_times": {"this_property": ["r²SCAN+rVV10 single point with electric field gradients, 2 runs (12 atoms): 20 s (288 k-points) and 38 s (600 k-points) on 16 vCPUs (AMD EPYC).", "r²SCAN+rVV10 single point (12 atoms, 288 k-points): 28 s on 16 vCPUs (AMD EPYC).", "Together these used 23 vCPU-minutes."]}}